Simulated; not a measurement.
{"formula": "Na2SrVCl6", "space_group": "R3", "property": "effective masses", "method": {"name": "r²SCAN+U+rVV10 without spin–orbit coupling or phonons, as the bare bands' conductivity masses, averaged over each edge's carriers at 300 K", "program": "The DFT code and BoltzTraP2 26.3.1"}, "notes": ["A carrier's mass is the harmonic mean over directions.", "The distance to the next band is the least at one k-point, among the states within 0.1 eV of the edge.", "A density-of-states mass is that of one band with both spins which would hold as many carriers.", "The moments are held in their order, which a real crystal may have lost at 300 K. Another order, even of nearly the same energy, can halve or double a heavy mass.", "These masses can depend strongly on the U, and with the same U two codes differed by a quarter in one of our tests. Real carriers in such a crystal may hop as small polarons, which are left out.", "Coordinates of k are in the reciprocal axes of the conventional cell.", "The remaining notes are on the crystal's structure and ground state.", "In our tests on five chlorides and bromides, the gap in r²SCAN with a U was up to 1.5 eV too narrow.", "r²SCAN+U+rVV10 can choose the wrong magnetic order, or give one to a crystal that really has none."], "caution": "Some of these results are doubtful; see the notes after them.", "structure": {"cell": {"a": 6.855, "c": 18.426}, "sites": [["Na", "3a", 0, 0, 0], ["Na", "3a", 0, 0, 0.4916], ["Sr", "3a", 0, 0, 0.1973], ["V", "3a", 0, 0, 0.6893], ["Cl", "9b", 0.0101, 0.3687, 0.4293], ["Cl", "9b", 0.0432, 0.662, 0.2712]], "relaxed_in": "r²SCAN+U+rVV10 (U = 1 eV on V)", "starting_structure": "a calculated one from the Alexandria database"}, "values": {"electron_mass_mₑ": 6.9, "electron_masses_by_direction_mₑ": {"in the ab plane": 7.2, "along c": 6.3}, "electron_density_of_states_mass_mₑ": 9.5, "effective_density_of_conduction_states_at_300_K_per_cm3": 7.4e+20, "conduction_bottom_at": "zone-boundary point k = (0, 0.5, 1)", "distance_to_the_next_conduction_band_of_its_spin_eV": 0.0, "distance_to_the_conduction_bottom_of_the_other_spin_eV": 0.63, "hole_mass_mₑ": 20, "hole_masses_by_direction_mₑ": {"in the ab plane": 24, "along c": 14}, "hole_density_of_states_mass_mₑ": 17, "effective_density_of_valence_states_at_300_K_per_cm3": 1.8e+21, "valence_top_at": "zone-boundary point k = (0, 0.5, 1)", "distance_to_the_next_valence_band_of_its_spin_eV": 0.0, "distance_to_the_valence_top_of_the_other_spin_eV": 2.33}, "ground_state": {"method": "r²SCAN+U+rVV10", "program": "dft", "energy_above_hull_meV_per_atom": 57, "magnetic_order": "ferromagnetic", "kind_of_order_is_decided_in_this_method": false}, "notes_on_the_results": {"notes": ["The remaining notes are on the crystal's structure and ground state.", "The magnetic order is undecided, since the lowest states are too close to rank with confidence.", "The gap depends on the order: in r²SCAN+U+rVV10 and on the same k-points, another state, with opposed spins and no net moment, has a gap that is 0.06 eV wider."], "on_the_method": {"known_error": "We have no test on magnets or on bands as narrow as its electrons' and holes', whose masses depend strongly on the functional and the U, and whose real carriers often hop as small polarons."}}, "run_times": {"this_property": ["r²SCAN+U+rVV10 single point with band energies, 6 runs (10 atoms, 200 k-points, spin-polarised): from 12 s (bands at 40 k-points) to 60 s (bands at 320 k-points) on 16 vCPUs (Intel Xeon), summing to 3.4 min.", "BoltzTraP2, band interpolation and Boltzmann transport (10 atoms, 6 bands, 305 irreducible k-points): 4 s on 4 vCPUs (AMD EPYC).", "Together these used 55 vCPU-minutes."]}}